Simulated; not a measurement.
{"formula": "Zr2CoNi3Si4", "space_group": "P-4m2", "property": "plasma frequency and Fermi velocity", "method": {"name": "r²SCAN", "program": "The DFT code and BoltzTraP2 26.3.1", "known_error": "In our tests on 28 metals, its plasma frequencies missed the measured ones by 13% in the median and were mostly too high, most of all in the magnets Fe and FeSn, at 1.7 and 2.6 times the measured."}, "notes": ["BoltzTraP2 interpolated the bands from 525 irreducible k-points. The sums over the Fermi surface are at 300 K, without spin–orbit coupling. The plasma frequency is Drude's, unscreened. All electrons are taken to have one mean free path λ, which isn't calculated. Correlations that make electrons heavier are left out.", "These are the figures of the magnetic order that is given, and can change much with that order.", "The remaining notes are on the crystal's structure and ground state.", "r²SCAN puts the magnetic metals Cr, Fe and Co too low in energy beside many of their compounds, so one that has been made can seem unstable, most of all where that element is among its competing phases.", "r²SCAN can give a metal moments that are too large, or that the real one lacks, and can choose the wrong order."], "values": {"plasma_frequency_eV": 3.08, "rms_fermi_velocity_1e5_m_per_s": 4.14, "resistivity_times_mean_free_path_1e-16_ohm_m2": 23.3, "lowest_plasma_frequency_eV": 2.76, "highest_plasma_frequency_eV": 3.23, "resistivity_times_mean_free_path_along_best_axis_1e-16_ohm_m2": 21.8, "resistivity_times_mean_free_path_along_worst_axis_1e-16_ohm_m2": 27.0}, "structure": {"cell": {"a": 3.812, "c": 9.282}, "sites": [["Zr", "2g", 0, 0.5, 0.2499], ["Co", "1a", 0, 0, 0], ["Ni", "1b", 0.5, 0.5, 0], ["Ni", "2g", 0, 0.5, 0.6269], ["Si", "1c", 0.5, 0.5, 0.5], ["Si", "1d", 0, 0, 0.5], ["Si", "2g", 0, 0.5, 0.8666]], "relaxed_in": "r²SCAN", "starting_structure": "a calculated one from the Alexandria database"}, "ground_state": {"method": "r²SCAN", "program": "dft", "energy_above_hull_meV_per_atom": 6, "magnetic_order": "antiferromagnetic"}, "notes_on_the_results": {"notes": ["The plasma frequency is 3.23 eV in the ab plane and 2.76 along c, with a root mean square of 3.08. On their own k-mesh, these sums have 0.29 states per eV and atom at the Fermi level.", "The resistivity times λ is 21.8 × 10⁻¹⁶ Ω m² in the ab plane and 27.0 along c, with a harmonic mean of 23.3."]}, "run_times": {"this_property": ["r²SCAN single point with band energies, 8 runs (20 atoms, 400 k-points, spin-polarised): from 39 s (bands at 38 k-points) to 2.8 min (bands at 320 k-points) on 16 vCPUs (AMD EPYC), summing to 14 min.", "BoltzTraP2, band interpolation and Boltzmann transport, 4 runs (20 atoms, 14 bands): from 4 s (38 irreducible k-points) to 7 s (525 irreducible k-points) on 4 vCPUs (AMD EPYC), summing to 22 s.", "Together these used 3.8 vCPU-hours."]}}